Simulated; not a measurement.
{"title": "Li dissolved in MoP", "series": ["Guests in MoP, between the sites", "Guests in MoP, on the Mo site", "Li in conducting borides, oxides and phosphides, between the sites", "Li in conducting borides, oxides and phosphides, on a metal's site"], "method": "Plane-wave PAW DFT in our DFT code, in a neutral periodic cell of the ideal crystal, of fixed size, at 0 K, with no zero-point energy or spin–orbit coupling. The learned potential PET-OMat-S 1.0 proposed starting structures, and gives none of the values. r²SCAN relaxed them with quicker settings: a 2×2×2 k-mesh, a smearing of 0.2 eV, coarser grids, larger cores for a host's late metals, and plane waves that fade out around 390 eV. r²SCAN's energies are single points at those structures, on a 5×5×5 mesh (interpolated from a coarser one) with that cutoff at 450 eV and a search for lower electronic and magnetic states, and are extrapolated from a smearing of 0.1 eV to none. PBEsol, RPBE and optB86b-vdW gave single points on the coarse mesh, with spin only where r²SCAN has moments and with those structures stretched to each one's own lattice, and take r²SCAN's correction for the mesh.", "definitions": "A solution energy is that of putting one guest atom in the crystal, and is positive where that costs energy. The guest comes from body-centred cubic Li. A removed host atom goes to a reservoir at either of two limits. Each is where the host meets that pure element (body-centred cubic Mo; black P) or, if that comes first, where the other element's vacancies cost nothing. Each method has its own limits, which are named as in r²SCAN. These are outer bounds, which ignore antisites, the host's other compounds and any that the guest would form. A relaxation volume is by how much the defect would swell the crystal at a fixed shape (which the bulk modulus also assumes), from the cell's pressure. The strain energy is roughly what that swelling would take off the solution energy, and hasn't been taken off. A route's highest saddle includes the making of any vacancy, and so is its activation energy in equilibrium, along its easiest direction. Routes and sites that aren't listed aren't compared, and may be lower.", "known_errors": "These solution energies haven't been checked against measurements. Interstitials' barriers in compounds haven't been checked against measurements. In compounds, activation energies were on average 51% off the measured ones, and 9 of 10 were too high. That misses our mark for the values. In tests, a final mesh 1.6 times as dense moved 9 solution energies by 0.03 eV on average (0.9% of their size, and 0.06 eV at most). Cells of twice the size moved 15 solution energies by 0.05 eV on average (1.4% of their size, and 0.19 eV at most). VASP in our DFT code's place moved 9 solution energies by 0.01 eV on average (0.3% of their size, and 0.03 eV at most).", "doubts": ["Some of these results are doubtful; see the notes after them."], "host": {"name": "MoP", "structure": "WC type", "space_group": "P-6m2 (187)", "r²SCAN lattice constants, Å": [3.236, 3.236, 3.181], "r²SCAN bulk modulus, GPa": 233, "supercell": "128 sites, at least 12.73 Å from their images", "formation energy, eV per atom": {"r²SCAN": -0.71, "PBEsol": -0.76, "RPBE": -0.63, "optB86b-vdW": -0.69}, "r²SCAN mean Bader charges, e": {"Mo": 0.81, "P": -0.81}, "r²SCAN chemical potentials, in eV from the pure elements'": {"Mo-rich": {"Mo": 0.0, "P": -1.41}, "P-rich": {"Mo": -1.41, "P": 0.0}}}, "sites": {"on the Mo site": {"solution energy, eV": {"against pure Mo": {"r²SCAN": 1.08, "PBEsol": 1.24, "RPBE": 1.03, "optB86b-vdW": 1.06}, "Mo-rich": {"r²SCAN": 1.08, "PBEsol": 1.24, "RPBE": 1.03, "optB86b-vdW": 1.06}, "P-rich": {"r²SCAN": -0.34, "PBEsol": -0.28, "RPBE": -0.23, "optB86b-vdW": -0.31}}, "agreement": "r²SCAN, PBEsol, RPBE and optB86b-vdW put its value against pure Mo from 1.03 to 1.24 eV, a spread of 19% of r²SCAN's value.", "in r²SCAN": {"guest's nearest atoms' distances, Å": {"P": [2.49, 2.49, 2.49, 2.49, 2.49, 2.49], "Mo": [3.16, 3.16]}, "guest's Bader charge, e": 0.86, "guest's Bader volume, Å³": 3.0, "guest's moment, μB": 0.0, "relaxation volume, Å³": 1.5, "those distances in the perfect crystal, Å": {"P": [2.45, 2.45, 2.45, 2.45, 2.45, 2.45], "Mo": [3.18, 3.18]}, "guest's distance from the site, Å": 0.0, "largest move of a host atom, Å": 0.05, "strain energy of the fixed cell, eV": 0.0, "atoms around the guest (x y z from it, Å)": "P 1.63 -0.94 1.63; P 1.63 -0.94 -1.63; P -1.63 -0.94 1.63; P -1.63 -0.94 -1.63; P 0.00 1.88 -1.63; P 0.00 1.88 1.63; Mo 0.00 0.00 3.16; Mo 0.00 0.00 -3.16; Mo -1.63 -2.81 0.00; Mo -3.24 0.00 0.00; Mo -1.62 2.81 0.00; Mo 1.62 2.81 0.00; Mo 1.63 -2.81 0.00; Mo 3.25 -0.01 0.00"}}, "added, as an interstitial": {"solution energy, eV": {"r²SCAN": 1.82, "PBEsol": 1.86, "RPBE": 1.88, "optB86b-vdW": 1.81}, "agreement": "r²SCAN, PBEsol, RPBE and optB86b-vdW put it from 1.81 to 1.88 eV, a spread of 4% of r²SCAN's value.", "in r²SCAN": {"form": "The guest lies off the sites, 1.87 Å from the nearest.", "guest's nearest atoms' distances, Å": {"P": [2.03, 2.03, 2.04], "Mo": [2.48, 2.48, 2.48, 2.48, 2.48, 2.48]}, "guest's Bader charge, e": 0.77, "guest's Bader volume, Å³": 2.1, "guest's moment, μB": 0.0, "relaxation volume, Å³": 7.3, "atoms around the guest (x y z from it, Å)": "P 0.00 -2.03 0.00; P 1.76 1.02 0.00; P -1.76 1.02 0.00; Mo 1.64 -0.95 -1.59; Mo 1.64 -0.95 1.59; Mo -1.64 -0.95 -1.59; Mo 0.00 1.90 -1.59; Mo 0.00 1.90 1.59; Mo -1.64 -0.95 1.59", "strain energy of the fixed cell, eV": 0.02}}}, "compared": {"Mo-rich": {"lowest of these sites": {"r²SCAN": "Mo site", "PBEsol": "Mo site", "RPBE": "Mo site", "optB86b-vdW": "Mo site"}, "each route's highest saddle over the guest on its lowest site, eV": {"as an interstitial": {"r²SCAN": 3.0, "PBEsol": 2.81, "RPBE": 2.94, "optB86b-vdW": 2.88}, "by Mo vacancies": {"r²SCAN": 6.03, "PBEsol": 6.37, "RPBE": 5.68, "optB86b-vdW": 6.02}}, "lowest of these routes": {"r²SCAN": "as an interstitial", "PBEsol": "as an interstitial", "RPBE": "as an interstitial", "optB86b-vdW": "as an interstitial"}}, "P-rich": {"lowest of these sites": {"r²SCAN": "Mo site", "PBEsol": "Mo site", "RPBE": "Mo site", "optB86b-vdW": "Mo site"}, "each route's highest saddle over the guest on its lowest site, eV": {"as an interstitial": {"r²SCAN": 4.42, "PBEsol": 4.34, "RPBE": 4.19, "optB86b-vdW": 4.25}, "by Mo vacancies": {"r²SCAN": 4.61, "PBEsol": 4.84, "RPBE": 4.42, "optB86b-vdW": 4.64}}, "lowest of these routes": {"r²SCAN": "as an interstitial", "PBEsol": "as an interstitial", "RPBE": "as an interstitial", "optB86b-vdW": "as an interstitial"}}}, "notes_on_the_results": {"doubts": ["The route by Mo vacancies has doubts, which its own record lists."]}, "run_times": ["r²SCAN relaxation of the perfect supercell, in our DFT code (128 atoms): 72 s on 16 vCPUs (AMD EPYC).", "r²SCAN single points at the full cutoff, on the fine mesh with a search for lower electronic states, and on the coarse mesh, in our DFT code (128 atoms): 1,116 s on 16 vCPUs (Intel Xeon).", "single points in PBEsol, RPBE, optB86b-vdW, in our DFT code (128 atoms): 131 s on 8 vCPUs (AMD EPYC).", "relaxations of a reference crystal or molecule in each functional, in our DFT code, 8 runs (1 to 8 atoms): 5 to 62 s each on 8 vCPUs (AMD EPYC, Intel Xeon).", "a search for single sites' forms with the learned potential PET-OMat-S 1.0, which only proposes structures (128 atoms): 45 s on 4 vCPUs (AMD EPYC).", "r²SCAN relaxations of one site, in our DFT code (128 atoms): 109 s on 8 vCPUs (AMD EPYC 9755).", "r²SCAN single points at the full cutoff, on the fine mesh with a search for lower electronic states, and on the coarse mesh, in our DFT code, 4 runs (128 to 129 atoms): 33 to 39 s each on one H100.", "single points in PBEsol, RPBE, optB86b-vdW, in our DFT code, 2 runs (128 to 129 atoms): 11 to 31 s each on one H100.", "a search for forms and paths with the learned potential PET-OMat-S 1.0, which only proposes structures (129 atoms): 264 s on 8 vCPUs (AMD EPYC).", "a stretch of the search for the lowest path, which is many r²SCAN relaxations and elastic bands, in our DFT code (129 atoms): 97 s on one H100."]}